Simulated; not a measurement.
{"formula": "AlSBr", "space_group": "C2/m", "property": "Bader charges", "method": {"name": "r²SCAN+rVV10, with Bader's analysis of the density", "program": "our DFT code", "known_error": "In our tests on over 100 crystals, our DFT code's and VASP's mean charges of an element differed by 0.01 e in the median, and by about 0.3 e at most, in perchlorates, where our DFT code's match a calculation with all the electrons."}, "notes": ["A Bader charge is not an oxidation state: in a salt it's usually smaller, and in an alloy it also counts how the atoms share the space.", "Our own script averages the atoms' charges, and gives any maximum of the density on a bond between two like atoms of a non-metal or metalloid to those atoms.", "The remaining notes are on the crystal's structure and ground state.", "The gap in r²SCAN+rVV10 is typically 20 to 30% too narrow, by our tests."], "structure": {"cell": {"a": 14.005, "b": 3.695, "c": 6.666, "beta": 115.66}, "sites": [["Al", "4i", 0.1744, 0, 0.0446], ["S", "4i", 0.3577, 0, 0.1791], ["Br", "4i", 0.1122, 0, 0.3046]], "relaxed_in": "r²SCAN+rVV10", "starting_structure": "a calculated one from the Alexandria database"}, "values": {"mean_charges_e": {"Al": 2.35, "S": -1.57, "Br": -0.78}, "mean_basin_volumes_Å3": {"Al": 5.3, "S": 33.7, "Br": 38.7}}, "ground_state": {"method": "r²SCAN+rVV10", "program": "our DFT code", "energy_above_hull_meV_per_atom": 15, "magnetic_order": "none"}, "notes_on_the_results": {"notes": ["The remaining notes are on the crystal's structure and ground state.", "The crystal lies 15 meV per atom above another structure of this formula, one from Alexandria in space group Pca2_1."]}, "run_times": {"this_property": ["Our DFT code, r²SCAN+rVV10 single point with Bader charges (6 atoms, 240 k-points): 19 s on 4 vCPUs (Intel Xeon)."]}}